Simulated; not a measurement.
{"formula": "CeAl2PuO6", "space_group": "C2", "property": "refractive index and optical absorption", "method": {"name": "r²SCAN+U by independent particles, moved to HSE06's gap, without excitons, local fields, phonons or spin–orbit coupling", "program": "dft", "known_error": "We have no test on magnets, and in our tests on 54 other crystals with direct gaps over 1.2 eV, it missed the refractive index measured below the gap by 3% on average."}, "notes": ["Spin–orbit coupling, which is left out, splits a partly filled f shell, and may change the gap and this spectrum markedly.", "The onsets share the error of HSE06's gap. We have no test on such magnets, and in our tests on four magnetic dioxides of actinides HSE06 missed the measured gap by 0.3 eV on average.", "Coordinates of k are in the reciprocal axes of the conventional cell.", "The remaining notes are on the crystal's structure and ground state.", "A partly filled 5f shell has several states in r²SCAN, and a calculation can end in one that is up to 0.1 eV per atom above the lowest, with another gap and another ranking of the magnetic orders. An order of the 5f electrons can distort a crystal far more here than it really does: in our tests it strained a cubic one by 3.5%.", "An order of f orbitals can distort a crystal far more here than it really does.", "r²SCAN puts the filled 5f levels of plutonium too high and the empty ones too low, so the real gap may be much wider than r²SCAN's, as it was by 1.5 to 2 eV in our tests of three dioxides.", "With spin–orbit coupling a gap in r²SCAN+U is usually too narrow, so it needn't be nearer the real one than the gap without.", "r²SCAN+U can choose the wrong magnetic order, or give one to a crystal that really has none."], "caution": "The crystal's structure or ground state is in some doubt; see the notes after the results.", "structure": {"cell": {"a": 9.262, "b": 5.297, "c": 5.282, "beta": 124.67}, "sites": [["Ce", "2a", 0, 0, 0], ["Al", "4c", 0.2499, 0.4995, 0.25], ["Pu", "2b", 0, 0.4999, 0.5], ["O", "2a", 0, 0.5018, 0], ["O", "2b", 0, 0.9971, 0.5], ["O", "4c", 0.2471, 0.286, 0.5341], ["O", "4c", 0.2494, 0.7123, 0.9619]], "relaxed_in": "r²SCAN+U (U = 1 eV on Ce)", "starting_structure": "a calculated one, made by putting other elements into a structure from the Materials Project or the Crystallography Open Database and relaxing it with the learned potential PET-OMat"}, "values": {"refractive_index_at_long_wavelengths": 2.07, "electronic_permittivity": 4.27, "refractive_index_at_589_nm": 2.14, "refractive_index_at_589_nm_by_polarisation": {"at 18° from b": 2.12, "at 18° from c": 2.12, "nearly perpendicular to the bc plane": 2.18}, "birefringence_at_long_wavelengths": 0.04, "birefringence_at_589_nm": 0.063, "abbe_number": null, "onset_of_direct_absorption_at_1_per_μm_eV": 2.69, "onset_above_band_gap_eV": 0.04, "onset_of_direct_absorption_at_10_per_μm_eV": 2.99, "direct_absorption_at_589_nm_per_μm": 0, "efficiency_of_an_ideal_solar_cell_0.5_μm_thick_by_direct_absorption_percent": 9.0}, "ground_state": {"method": "r²SCAN+U", "program": "dft", "energy_above_hull_meV_per_atom": 3, "magnetic_order": "ferromagnetic", "kind_of_order_is_decided_in_this_method": false}, "notes_on_the_results": {"notes": ["Every transition is moved up by 1.94 eV, which makes the least direct gap 2.65 eV, as in HSE06. That is also its band gap.", "The transition across r²SCAN+U's least direct gap, at the zone-boundary point k = (0.5, 0.5, −0.5), is forbidden or nearly so: its Kane energy 2|p|²/m is under 0.01 eV. No transition at that point up to 3.0 eV higher has a mean Kane energy of 1 eV.", "The polarisations' onsets lie close together: their spread, from where one reaches 1 per μm to where all do, is 0.02 eV.", "Up to 10 eV, the mean ε₂, smoothed by 0.1 eV, has peaks of 1.5 at 3.0 eV, 0.71 at 4.3 eV and 0.47 at 5.0 eV.", "The mean index rises by 0.1191 from 656 to 486 nm, for an Abbe number of 9.6, which doesn't count, since the crystal absorbs at or near those wavelengths.", "Sunlight (AM1.5G) offers 4.5 mA/cm² above the band gap of 2.65 eV, of which a film 500 nm thick on a mirror, with no reflection at its front, absorbs 4.2. With only the radiative loss of a perfect absorber with that gap, a film's efficiency would be 9.0%. That is as uncertain as the absorption near the edge.", "The shift exceeds the gap that it corrects, so the strength of the absorption near the edge is uncertain. Where that absorption is strong, the index is uncertain too, even at long wavelengths. In a magnet one shift for all transitions is crude, and those within an ion's own shell, which colour many such crystals, are missing. With Pu, spin–orbit coupling could lower the edge by anything from almost nothing to about 1.2 eV, and no value from this spectrum is corrected for that. If p, d or f levels of Pu form a band edge, spin–orbit coupling mixes them, which can brighten a weak or forbidden transition, though not one that parity forbids. r²SCAN+U misplaces the f levels of Ce and Pu, so the transitions from or to them are unreliable.", "The remaining notes are on the crystal's structure and ground state.", "The crystal's structure is within 0.1 Å of space group I-42m.", "The crystal's relaxation began in space group Imm2 with 10 atoms in the primitive cell, and didn't keep that symmetry.", "The ground state's moments on plutonium are the spins alone, without the orbital moments that spin–orbit coupling brings. The real moments on plutonium, and their order, may be quite different, or they may vanish.", "The magnetic order is undecided, since an order that lay near or below parallel spins in rougher runs has no final run on this structure."]}, "run_times": {"this_property": ["HSE06 single point with band energies, 2 runs (10 atoms, 4×4×4 k-mesh, bands at 2 k-points, spin-polarised): 2.1 to 2.7 min each on 16 vCPUs (Intel Xeon).", "PBEsol+U single point, 2 runs (10 atoms, 3×3×3 k-mesh, spin-polarised): 19 s to 2.2 min each on 4 vCPUs (Intel Xeon).", "PBEsol+U search for the lowest filling of the orbitals (10 atoms, 3×3×3 k-mesh, spin-polarised, light settings): 4.1 min on 4 vCPUs (Intel Xeon).", "r²SCAN+U single point with independent-particle optics, 2 runs (10 atoms, 7×7×7 k-mesh, spin-polarised): 1.9 min (1 k-point for the optics, 37 empty bands) and 11 min (50 empty bands, k·p interpolation between the k-points) on 16 vCPUs (Intel Xeon).", "Together these used 5.2 vCPU-hours."]}}